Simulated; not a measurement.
{"material": "amorphous HfSiO₄", "defect": "Ga in place of Si", "method": "These results are calculated by density functional theory, in the hybrid HSE06 unless a key names another functional. The film is modelled by 6 periodic cells, with no surface, which were chosen from 8 for a low energy, a wide gap and few dangling bonds. First the learned potential PET-MAD-S 1.6 quenched them from the melt at about 70 K/ps, with springs to keep hot anions from pairing. r²SCAN then aged each by keeping whichever of over 100 local disturbances lowered it, and r²SCAN+rVV10 relaxed it to zero stress. Plain r²SCAN then relaxed its atoms once more. Each site is a random Si atom of a cell. The film only relaxes about the defect, and isn't melted or annealed with it, so an impurity that was there during growth may be bonded otherwise. Our plane-wave PAW DFT code relaxed each charge at fixed volume and spin, first in r²SCAN (500 eV) from distorted starts and from the neighbouring charges' structures, and then in HSE06 (450 eV) from the best of those, at Γ. Spin–orbit coupling and zero-point motion are left out. Charged cells have Kumagai and Oba's correction, and vertical levels that of Gake et al., both in our own code, with the film's dielectric constants from perturbation theory in r²SCAN, at Γ in one to three of its cells.", "known_error": "In our tests, mostly on vacancies, H and main-group guests in oxides and nitrides, a site's thermodynamic level in HSE06 moved by 0.05 eV in VASP at the same structures (root mean square), by 0.2 in a cell four times as large, and by 0.2 with 60% more starts, which moved a mean of six sites by 0.1. Most hardly moved, and a few by 1 eV or more. Those starts moved HSE06's vertical levels by 0.4 eV, and formation energies in both HSE06 and r²SCAN by 0.2, apart from two sites in Si₃N₄. Where we compared them, HSE06's gaps of such cells lay from about 1.5 eV under measured ones (SiO₂ and AlN) to about 1 over (Nb₂O₅), so whether a level near an edge is in a real film's gap isn't settled.", "check_against_measurements": "In HSE06, eleven vertical levels in amorphous oxides were 0.9 eV from measured absorption, photoemission and detrapping energies (root mean square), which misses our bar of 0.6, though an absorption also has the attraction that these leave out. The error in a change was 1.2 eV, against 2.1 for predicting none. HSE06's thermodynamic levels in two silicate glasses failed against redox potentials in melts: under 80% of pairs were in order, and changes were worse than predicting none. A melt compensates each charge and these cells don't, and the errors follow the defect's charge, by about 1 eV for each unit.", "definitions": "A level is the Fermi level at which two relaxed charges are equal in energy, whatever barrier lies between them. A vertical level keeps the atoms of its first charge, and has no attraction between electron and hole. Each method's edges are its own highest filled and lowest empty levels of the same cell with nothing added. They can be tail states, and they and the film's own traps can lie on the miscoordinated atoms that a fast quench leaves. U is the level at which a charge gains an electron less that at which it loses one. It is given only at sites where every carrier is on or beside the defect, and the spin on the Ga changes in both steps with no bond between anions made or broken, so its mean needn't be the difference of the mean levels. A carrier counts as spread if under about half of it lies in a sphere of 15 atoms' volume. So small a cell can't hold a shallow, hydrogen-like state. A state with no unpaired electron is spin-restricted. Each method has its own state of each charge, which is the lowest that it found, except that one with a spread carrier has to be 0.7 eV lower to count, and one with a carrier trapped elsewhere 0.5 eV. Charges that weren't tried can be lower, as the film itself can trap further carriers. A bond is any contact within 0.45 Å of the covalent radii's sum that no third atom bridges at over 80°. Formation energies have the Fermi level at the method's own valence edge, and exchange atoms with α-Ga and Si. They leave out what the glass itself gained, where undoing the defect shows a gain. If the Ga held all the change, its formal valence would be the charge plus 4. An atom's spin or share is that in its Voronoi cell.", "charges_tried": ["0", "−1", "−2", "−3"], "site": "2 of 6", "place_angstrom": [2.23, 2.15, 0.32], "bonds_of_the_Si_that_was_there_in_r2scan": "O at 1.60, O at 1.62, O at 1.64, O at 1.65 Å", "the_host_cells_atoms_by_number_of_bonds_in_r2scan": {"Hf": {"5": 3, "6": 8, "7": 5, "8": 2}, "O": {"2": 35, "3": 32, "4": 5}, "Si": {"4": 18}}, "structure_before_relaxing_made_from_the_r2scan_host": {"lattice_angstrom": [[11.216, -0.168, -0.146], [-0.168, 11.274, -0.493], [-0.139, -0.49, 11.715]], "positions_angstrom": {"Hf1": [1.93, 1.25, 8.39], "Hf2": [2.91, 9.06, 1.54], "Hf3": [10.09, 8.39, 4.92], "Hf4": [0.16, 4.84, 1.02], "Hf5": [9.53, 5.81, 10.0], "Hf6": [2.87, 10.13, 9.76], "Hf7": [6.29, 4.38, 2.33], "Hf8": [3.73, 6.86, 9.02], "Hf9": [10.75, 9.46, 1.72], "Hf10": [5.75, 0.67, 1.84], "Hf11": [1.45, 8.65, 7.02], "Hf12": [9.83, 2.53, 3.53], "Hf13": [9.43, 9.12, 8.58], "Hf14": [6.83, 5.53, 8.17], "Hf15": [1.08, 7.36, 10.75], "Hf16": [6.08, 7.21, 0.32], "Hf17": [0.97, 0.13, 5.03], "Hf18": [6.47, 8.53, 9.3], "O19": [9.74, 5.62, 2.14], "O20": [7.27, 0.01, 6.18], "O21": [1.06, 9.47, 5.3], "O22": [1.35, 10.7, 2.19], "O23": [5.61, 6.73, 10.04], "O24": [9.31, 8.12, 2.23], "O25": [11.22, 6.27, -0.28], "O26": [7.49, 9.39, 7.6], "O27": [4.58, 8.04, 1.12], "O28": [2.6, 1.83, 1.89], "O29": [9.45, 2.21, 8.17], "O30": [4.78, 4.81, 3.42], "O31": [7.71, 4.03, 3.76], "O32": [6.89, 4.81, 6.34], "O33": [3.09, 2.79, 7.92], "O34": [0.94, 1.02, 6.74], "O35": [7.64, 3.45, 0.33], "O36": [2.51, 5.75, 4.5], "O37": [10.19, -0.3, 8.95], "O38": [7.93, 9.89, 9.94], "O39": [8.47, 1.25, 4.09], "O40": [7.17, 4.47, 9.86], "O41": [9.7, 3.88, 11.03], "O42": [3.83, 0.64, 9.33], "O43": [7.16, 6.43, 2.04], "O44": [5.62, 9.14, 5.75], "O45": [0.48, 1.97, 9.48], "O46": [6.55, 2.37, 5.43], "O47": [9.89, 2.95, 1.48], "O48": [4.76, 4.96, 8.35], "O49": [11.25, 4.01, 7.08], "O50": [0.69, 6.78, 6.68], "O51": [2.0, 0.77, -0.49], "O52": [8.05, 7.11, 8.97], "O53": [5.71, 2.35, 10.27], "O54": [11.26, 1.35, 3.76], "O55": [1.95, -0.84, 8.53], "O56": [7.51, 0.28, 1.08], "O57": [3.42, 7.96, 6.87], "O58": [9.55, 10.2, 0.39], "O59": [0.28, 7.05, 3.86], "O60": [8.51, 6.8, -0.02], "O61": [8.97, 4.82, 8.13], "O62": [2.76, 0.8, 4.42], "O63": [4.92, 6.66, 5.15], "O64": [4.0, 4.26, 5.93], "O65": [10.4, 7.92, 9.88], "O66": [4.52, 8.95, 9.31], "O67": [2.79, 6.28, 10.58], "O68": [2.41, 8.95, 11.32], "O69": [0.91, 8.43, 1.08], "O70": [9.02, 3.35, 5.86], "O71": [3.8, 10.9, 1.83], "O72": [0.2, 5.91, 9.16], "O73": [5.77, 7.29, 7.58], "O74": [6.1, 0.27, 3.76], "O75": [1.98, 8.13, 9.0], "O76": [10.45, 9.96, 3.64], "O77": [1.57, 5.7, 2.08], "O78": [9.32, 1.36, 10.7], "O79": [4.89, 0.57, -0.14], "O80": [2.42, 5.34, 7.86], "O81": [9.3, 6.49, 4.73], "O82": [10.82, 4.25, 3.93], "O83": [3.54, 2.85, -0.38], "O84": [6.97, 9.04, -0.13], "O85": [8.25, 8.99, 5.14], "O86": [5.72, 2.57, 1.97], "O87": [-0.79, 8.85, 7.06], "O88": [5.74, 5.06, 0.31], "O89": [2.63, 7.98, 3.17], "O90": [1.11, 3.29, 0.37], "Si91": [7.08, 0.92, 4.85], "Si92": [10.29, 5.73, 3.76], "Si93": [9.19, 3.06, 0.0], "Si94": [7.47, 3.69, 5.36], "Si95": [4.91, 7.8, 6.26], "Si96": [8.21, -0.95, 0.35], "Si97": [8.7, 6.79, 1.59], "Si98": [3.6, 4.21, 7.48], "Si99": [6.42, 3.61, 10.97], "Si100": [4.05, 5.35, 4.75], "Si101": [7.13, 9.71, 6.02], "Si102": [10.17, 1.27, 9.29], "Si103": [1.81, 6.64, 3.36], "Si104": [4.61, 1.87, -1.09], "Si105": [2.7, 0.56, 2.85], "Si106": [0.77, 5.55, 7.69], "Si107": [9.69, 3.58, 7.34], "Ga108": [2.23, 2.15, 0.32]}}, "gap_in_hse06_ev": 6.01, "gap_in_r2scan_ev": 4.84, "levels": [{"charges": "0/−1", "above_valence_edge_in_hse06_ev": 1.45, "below_conduction_edge_in_hse06_ev": 4.56, "above_valence_edge_in_r2scan_ev": 0.69, "notes_on_hse06": ["Here the spin changes on the atoms beside the Ga, and hardly on the Ga itself."]}, {"charges": "−1/−2", "above_valence_edge_in_hse06_ev": 5.84, "below_conduction_edge_in_hse06_ev": 0.17, "above_valence_edge_in_r2scan_ev": 4.96, "notes_on_hse06": ["Here a carrier lies mainly on the film's atoms beyond the defect's first neighbours at charge −2, in a trap that the film has anyway or that the defect made."]}, {"charges": "−2/−3", "above_valence_edge_in_hse06_ev": 4.86, "below_conduction_edge_in_hse06_ev": 1.15, "above_valence_edge_in_r2scan_ev": 4.07, "notes_on_hse06": ["Here a carrier lies mainly on the film's atoms beyond the defect's first neighbours at charge −2, in a trap that the film has anyway or that the defect made."]}, {"charges": "−1/−3", "above_valence_edge_in_hse06_ev": 5.35, "below_conduction_edge_in_hse06_ev": 0.66, "above_valence_edge_in_r2scan_ev": 4.51}], "vertical_levels": [{"from_charge": "0", "to_charge": "−1", "above_valence_edge_in_hse06_ev": 3.31, "below_conduction_edge_in_hse06_ev": 2.7}, {"from_charge": "−3", "to_charge": "−2", "above_valence_edge_in_hse06_ev": 1.82, "below_conduction_edge_in_hse06_ev": 4.19}], "states_in_hse06": [{"charge": "0", "unpaired_electrons": 1, "carriers": "on or beside the defect", "lowest_of_the_charges_tried_at_fermi_levels": "below 1.45 eV", "formation_energy_in_r2scan_ev": 5.46, "bonds_of_the_added_Ga": "O at 1.74, O at 1.80, O at 1.85, O at 1.94 Å", "atoms_with_most_spin": [{"atom": "O51", "spin": 0.87, "from_the_added_atom_angstrom": 1.9, "bonds": "Ga at 1.94, Hf at 2.21 Å"}], "other_minima": [{"uncorrected_energy_over_this_in_hse06_ev": 0.3, "unpaired_electrons": 1}, {"uncorrected_energy_over_this_in_hse06_ev": 0.46, "unpaired_electrons": 1}], "unpaired_electrons_tried_in_either_method": [1], "starts": {"HSE06": 3, "r²SCAN": 9}, "largest_force_ev_per_angstrom": 0.019, "relaxed_positions_of_atoms_that_moved_over_0.15_angstrom": {"Hf10": [5.55, 0.74, 1.84], "O27": [4.54, 7.85, 1.09], "O28": [3.16, 1.63, 2.04], "O29": [9.62, 2.2, 8.27], "O45": [0.64, 1.76, 9.62], "O51": [1.83, 0.57, -0.45], "O56": [7.26, 0.18, 1.07], "O62": [2.77, 0.62, 4.56], "O71": [3.86, 10.63, 2.0], "O74": [6.01, 0.44, 3.76], "O78": [9.46, 1.33, 10.79], "O79": [4.73, 0.55, -0.19], "O83": [3.55, 2.92, -0.6], "O90": [1.04, 3.35, 0.67], "Si102": [10.29, 1.21, 9.38], "Si105": [2.82, 0.39, 2.99], "Ga108": [2.32, 2.18, 0.49]}}, {"charge": "−1", "unpaired_electrons": 0, "lowest_of_the_charges_tried_at_fermi_levels": "above 1.45 eV and below 5.35 eV", "formation_energy_in_r2scan_ev": 6.15, "correction_included_in_hse06_ev": 0.15, "bonds_of_the_added_Ga": "O at 1.76, O at 1.82, O at 1.84, O at 1.85 Å", "unpaired_electrons_tried_in_either_method": [0], "starts": {"HSE06": 1, "r²SCAN": 9}, "largest_force_ev_per_angstrom": 0.013, "relaxed_positions_of_atoms_that_moved_over_0.15_angstrom": {"Hf1": [1.99, 1.2, 8.55], "O28": [2.8, 1.77, 1.88], "O42": [4.05, 0.54, 9.18], "O45": [0.46, 2.11, 9.44], "O51": [2.0, 0.78, -1.0], "O53": [5.93, 2.2, 10.31], "O55": [2.14, -0.9, 8.38], "O83": [3.65, 2.94, -0.74], "O90": [1.07, 3.48, 0.35], "Si104": [4.7, 1.84, -1.22], "Ga108": [2.26, 2.19, 0.17]}}, {"charge": "−2", "unpaired_electrons": 1, "carriers": "some trapped elsewhere in the film", "formation_energy_in_r2scan_ev": 11.11, "correction_included_in_hse06_ev": 0.58, "bonds_of_the_added_Ga": "O at 1.77, O at 1.82, O at 1.83, O at 1.85 Å", "atoms_with_most_spin": [{"atom": "Hf16", "spin": 0.34, "from_the_added_atom_angstrom": 6.1, "bonds": "O at 1.92, O at 2.10, O at 2.15, O at 2.16, O at 2.21, O at 2.60 Å"}, {"atom": "Hf7", "spin": 0.3, "from_the_added_atom_angstrom": 5.0, "bonds": "O at 1.93, O at 1.98, O at 2.14, O at 2.17, O at 2.21, O at 2.72 Å"}], "other_minima": [{"uncorrected_energy_over_this_in_hse06_ev": 0.61, "unpaired_electrons": 1, "carriers": "on or beside the defect"}], "unpaired_electrons_tried_in_either_method": [1], "starts": {"HSE06": 3, "r²SCAN": 13}, "largest_force_ev_per_angstrom": 0.047, "relaxed_positions_of_atoms_that_moved_over_0.15_angstrom": {"Hf1": [1.98, 1.16, 8.54], "Hf7": [6.17, 4.5, 2.28], "Hf16": [5.97, 7.04, 0.41], "O30": [4.68, 4.65, 3.5], "O42": [4.05, 0.5, 9.16], "O45": [0.45, 2.09, 9.39], "O51": [2.01, 0.8, -1.04], "O53": [5.98, 2.1, 10.24], "O54": [11.2, 1.44, 3.93], "O55": [2.13, -0.93, 8.37], "O83": [3.7, 2.92, -0.77], "O88": [5.77, 4.92, 0.18], "O90": [1.13, 3.57, 0.22], "Si99": [6.51, 3.45, 10.94], "Si104": [4.72, 1.79, -1.25], "Ga108": [2.27, 2.22, 0.12]}}, {"charge": "−3", "unpaired_electrons": 0, "carriers": "on or beside the defect", "lowest_of_the_charges_tried_at_fermi_levels": "above 5.35 eV", "formation_energy_in_r2scan_ev": 15.18, "correction_included_in_hse06_ev": 1.06, "bonds_of_the_added_Ga": "O at 1.81, O at 1.85, O at 1.87, Si at 2.39 Å", "unpaired_electrons_tried_in_either_method": [0, 2], "starts": {"HSE06": 1, "r²SCAN": 31}, "largest_force_ev_per_angstrom": 0.026, "relaxed_positions_of_atoms_that_moved_over_0.15_angstrom": {"Hf1": [2.15, 1.16, 8.14], "Hf2": [2.91, 9.29, 1.55], "Hf3": [10.06, 8.56, 4.77], "Hf6": [2.75, 10.05, 9.66], "Hf7": [6.08, 3.89, 2.44], "Hf10": [6.1, 0.72, 1.97], "Hf11": [1.39, 8.61, 6.87], "Hf12": [9.46, 2.54, 3.36], "Hf17": [1.03, 0.34, 4.56], "O20": [7.09, 0.1, 6.44], "O21": [0.95, 9.45, 5.18], "O22": [1.4, 10.56, 2.31], "O28": [4.74, 2.32, 2.43], "O31": [7.51, 4.23, 3.94], "O32": [6.77, 4.86, 6.49], "O33": [3.34, 2.72, 7.84], "O34": [1.32, 0.99, 6.42], "O35": [7.72, 2.95, -0.21], "O37": [10.21, -0.38, 8.79], "O39": [8.55, 1.25, 4.54], "O40": [7.18, 4.59, 9.98], "O42": [3.93, 0.49, 9.41], "O43": [7.15, 6.74, 2.04], "O45": [0.67, 1.83, 9.18], "O47": [9.82, 3.03, 1.36], "O51": [1.93, 0.5, -0.6], "O53": [5.57, 2.54, 9.99], "O54": [11.05, 1.48, 3.52], "O55": [2.04, -0.9, 8.32], "O56": [7.77, -0.11, 1.36], "O58": [9.73, 9.98, 0.16], "O62": [2.73, 1.33, 4.01], "O68": [2.55, 8.84, 11.28], "O70": [8.87, 3.44, 6.01], "O71": [3.94, 11.14, 1.72], "O74": [6.2, 0.23, 3.93], "O76": [10.41, 10.14, 3.52], "O78": [9.77, 1.26, 10.69], "O79": [5.43, 0.92, -0.04], "O82": [10.51, 4.21, 3.96], "O84": [7.03, 8.9, -0.22], "O85": [8.25, 9.24, 5.13], "O86": [7.3, 2.32, 2.33], "O88": [6.0, 4.77, 0.51], "Si91": [7.06, 0.97, 5.05], "Si93": [9.31, 2.97, -0.19], "Si94": [7.36, 3.78, 5.49], "Si96": [8.34, -1.15, 0.33], "Si99": [6.49, 3.48, 10.9], "Si102": [10.37, 1.17, 9.18], "Si105": [3.32, 1.35, 2.53], "Ga108": [2.22, 1.98, 0.51]}}]}